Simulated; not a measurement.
{"formula": "Ag3In2Sn2", "space_group": "C2/m", "property": "Bader charges", "method": {"name": "r²SCAN, with Bader's analysis of the density", "program": "our DFT code", "known_error": "In our tests on over 100 crystals, our DFT code's and VASP's mean charges of an element differed by 0.01 e in the median, and by about 0.3 e at most, in perchlorates, where our DFT code's match a calculation with all the electrons."}, "notes": ["Sites are numbered by element in the order of the structure's list, and are given only where an element's atoms differ by 0.05 e or more.", "A Bader charge is not an oxidation state: in a salt it's usually smaller, and in an alloy it also counts how the atoms share the space.", "Our own script averages the atoms' charges, and gives any maximum of the density on a bond between two like atoms of a non-metal or metalloid to those atoms.", "Electrons between the atoms, as in an electride, count as an atom's unless the density has a maximum there.", "The values leave out spin–orbit coupling.", "The remaining notes are on the crystal's structure and ground state.", "r²SCAN puts grey tin, the reference for Sn, about 0.1 eV per atom too far below white tin, the metal (against the real difference in Mehl et al., arXiv:2010.07168). So a metal's formation energy can be about 0.1 eV too high for each Sn atom, as our fit to measured intermetallics also finds, with a wide scatter. That changes its energy above the hull only where elemental Sn is a competing phase."], "structure": {"cell": {"a": 13.757, "b": 4.784, "c": 5.229, "beta": 109.19}, "sites": [["Ag", "2a", 0, 0, 0], ["Ag", "4i", 0.2649, 0, 0.3566], ["In", "4i", 0.1135, 0, 0.6239], ["Sn", "4i", 0.3738, 0, 0.9582]], "relaxed_in": "r²SCAN", "starting_structure": "a calculated one from the Alexandria database"}, "values": {"mean_charges_e": {"Ag": -0.28, "In": 0.31, "Sn": 0.11}, "charges_of_unlike_sites_e": {"Ag1": -0.33, "Ag2": -0.26}, "mean_basin_volumes_Å3": {"Ag": 21.1, "In": 23.3, "Sn": 26.3}}, "ground_state": {"method": "r²SCAN", "program": "our DFT code", "energy_above_hull_meV_per_atom": 107, "magnetic_order": "none"}, "run_times": {"this_property": ["Our DFT code, r²SCAN single point with Bader charges (7 atoms, 576 k-points): 11 s on 16 vCPUs (AMD EPYC)."]}}